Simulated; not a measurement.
{"formula": "CuGaTeS", "space_group": "Cc", "property": "point defect", "of": {"defect": "Cu vacancy"}, "method": {"name": "HSE06 supercell at one k-point, with the atoms held where r²SCAN left them after a search in PBEsol, and corrected for its size", "program": "VASP 6.6.1, with our DFT code for the band gap and the permittivities, and pydefect 0.10.1 for the correction"}, "notes": ["Charges from +1 to −1 were calculated, in a supercell of 48 atoms whose images lie 10.6 Å apart. There, at one mean-value k-point, away from Γ, VASP relaxed six defect structures with PBEsol, and then, with r²SCAN, the best at each charge that the defect held. A relaxation stops, often at its first step in the second functional, once it is predicted to gain under 4 meV more in the first or 8 meV in the second, and that gain is counted. One that runs out of steps may have up to 50 meV left. The size correction (after Kumagai and Oba) uses a static permittivity of 11.8 to 12.9 by axis.", "A shallow level's depth isn't the hybrid's own, since the model takes its mass and permittivity from the study in r²SCAN.", "The remaining notes are on the crystal's structure and ground state.", "r²SCAN puts Cu's and Ag's filled d levels too high, so such a compound's gap is typically 0.6 to 1.1 eV too narrow, and can close."], "caution": "Some of these results are doubtful; see the notes after them.", "structure": {"cell": {"a": 8.021, "b": 8.025, "c": 6.854, "beta": 124.91}, "sites": [["Cu", "4a", 0, 0.1517, 0], ["Ga", "4a", 0.0433, 0.3916, 0.4996], ["Te", "4a", 0.1456, 0.1189, 0.7502], ["S", "4a", 0.1524, 0.3752, 0.2495]], "relaxed_in": "r²SCAN", "starting_structure": "a calculated one from the Open Quantum Materials Database"}, "values": {"host_band_gap_eV": 1.62, "stable_charges": [0, -1], "transition_levels": [{"charges": "0/-1", "above_valence_band_eV": 0.04, "below_conduction_band_eV": 1.59, "kind": "shallow acceptor"}]}, "ground_state": {"method": "r²SCAN", "program": "our DFT code", "energy_above_hull_meV_per_atom": 40, "magnetic_order": "none"}, "notes_on_the_results": {"notes": ["VASP then ran HSE06 on two of the defect's structures and on the perfect cell, with the atoms held. Those are the states that were stable in r²SCAN or might become so, and the hybrid hasn't tested any other charge. The valence-band top is the perfect cell's highest level, moved by r²SCAN's step from its k-point to the true top, and the gap of 1.6 eV is HSE06's by our DFT code. These values leave out spin–orbit coupling, which narrows the ground state's gap by 0.03 eV.", "As the Fermi level rises through the gap, the defect's charge goes from 0 to −1. (0/−1) is shallow: no deeper state of its hole was found, and a hydrogen-like model with a calculated band mass of 0.41 free-electron masses binds it by roughly 0.038 eV. No positive state was found to be stable in the gap.", "Counting from the valence-band top, the study from r²SCAN's energies, in the same gap, has (0/−1) shallow, about 0.038 eV from the valence-band top by a hydrogen-like model.", "At a charge of −1, its 2 nearest S (at first 2.29 Å away) move about 0.05 Å outwards, and its 2 nearest Te (at first 2.59 Å away) move about 0.1 Å inwards.", "In HSE06 some of the charge is in a band at a charge of 0, so that state is left out.", "These further numbers aren't settled. A state at a charge of 0 isn't counted, since some of the charge is in a band. If it is counted, then by HSE06's own states, at 0 and −1, (0/−1) lies 0.00 eV inside the valence band. The energy of so spread a hole depends on the cell. At its one k-point, the perfect crystal's highest filled level lies 0.25 eV below the valence-band top, and the hole gains up to 0.12 eV by exchange with itself."], "on_the_method": {"known_error": "This sort of defect wasn't checked systematically, but donors' levels deeper than 0.1 eV were 0.3 eV from measured ones on average, and anion vacancies' 0.5 eV."}}, "run_times": {"this_property": ["Our DFT code, r²SCAN single point (8 atoms, 60 k-points): 13 s on 4 vCPUs (AMD EPYC).", "Our DFT code, HSE06 single point with band energies (8 atoms, 80 k-points, bands at 4 k-points): 2.7 min on 16 vCPUs (AMD EPYC).", "Our DFT code, r²SCAN single point with band energies (8 atoms, 5×5×5 k-mesh, bands at 4 k-points): 18 s on 4 vCPUs (AMD EPYC).", "Our DFT code, r²SCAN DFPT Γ-point phonons, permittivity and Born charges with their ground state (8 atoms, 128 k-points, further k-points of its own for the field's response): 3.0 min on 16 vCPUs (AMD EPYC).", "pydefect, finite-size charge corrections, 6 runs: 2 to 3 s each on 4 vCPUs (AMD EPYC), summing to 17 s.", "Its runs, timed or not, include those on the perfect crystal, and the semilocal search for the defect's structures."]}}